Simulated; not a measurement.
{"formula": "TiV2As3", "space_group": "Pmc2_1", "property": "altermagnetism and spin splitting", "method": {"name": "r²SCAN", "program": "dft", "known_error": "Its classing of a given order agreed with a second analysis for all 137 antiferromagnets in our tests, so it is as sure as the calculated order and structure."}, "notes": ["In the calculated order, spins are opposed in all of the V1–V2 pairs at 2.95 Å and in all of the V2–V2 pairs at 3.04 Å. An element's sites are numbered as they come in the structure. The real crystal's pattern can be another.", "The remaining notes are on the crystal's structure and ground state.", "r²SCAN can give a metal moments that are too large, or that the real one lacks, and can choose the wrong order."], "structure": {"cell": {"a": 3.394, "b": 9.7, "c": 5.966}, "sites": [["Ti", "2a", 0, 0.1133, 0], ["V", "2a", 0, 0.2213, 0.4855], ["V", "2b", 0.5, 0.4694, 0.4977], ["As", "2a", 0, 0.3817, 0.7943], ["As", "2b", 0.5, 0.0674, 0.6716], ["As", "2b", 0.5, 0.2876, 0.1903]], "relaxed_in": "r²SCAN", "starting_structure": "a calculated one from the Alexandria database"}, "values": {"is_altermagnet": false, "largest_spin_moment_within_a_sphere_μB": 1.49, "best_other_order_less_best_altermagnet_meV_per_magnetic_atom": -33}, "ground_state": {"method": "r²SCAN", "program": "dft", "energy_above_hull_meV_per_atom": 96, "magnetic_order": "antiferromagnetic"}, "notes_on_the_results": {"notes": ["It isn't an altermagnet, since a translation takes one spin's atoms to the other's, which makes the two spins' bands the same at every k-point. Of the orders that were searched, the best altermagnet lies 33 meV per V higher. The two oppose about the same shares of the near pairs of spins, so a list of orders by those shares may show them as one."]}}